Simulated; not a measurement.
{"formula": "Ba5As2OSe", "space_group": "Cmc2_1", "property": "band gap under pressure", "method": {"name": "r²SCAN+rVV10, from cells of slightly less and more volume with the shape and atoms relaxed, at 0 K", "program": "dft", "known_error": "In our tests of r²SCAN on nine mostly stiff crystals without moments, the gap's dE/d ln V was on average 1.0 eV from the measured one and its dE/dP 7 meV per GPa, though a soft crystal's error per GPa can be many times that."}, "caution": "Some of these results are doubtful; see the notes after them.", "structure": {"cell": {"a": 4.717, "b": 18.728, "c": 13.606}, "sites": [["Ba", "4a", 0, 0.0092, 0], ["Ba", "4a", 0, 0.2831, 0.2987], ["Ba", "4a", 0, 0.3418, 0.6241], ["Ba", "4a", 0, 0.3506, 0.9826], ["Ba", "4a", 0, 0.4775, 0.2335], ["As", "4a", 0, 0.1052, 0.2993], ["As", "4a", 0, 0.1463, 0.6529], ["O", "4a", 0, 0.4767, 0.5663], ["Se", "4a", 0, 0.1806, 0.96]], "relaxed_in": "r²SCAN+rVV10", "starting_structure": "a calculated one from the Alexandria database"}, "values": {"gap_slope_with_pressure_meV_per_GPa": -23.1, "gap_slope_with_log_volume_eV": 0.71, "least_direct_gap_slope_with_log_volume_eV": 0.71, "hydrostatic_bulk_modulus_GPa": 30.7}, "ground_state": {"method": "r²SCAN+rVV10", "program": "dft", "energy_above_hull_meV_per_atom": 46, "band_gap_eV": 0.82, "magnetic_order": "none"}, "notes_on_the_results": {"notes": ["With 2% less and more volume (steps of 0.02 in ln V), and the shape and atoms relaxed, the pressure changes by +0.62 and −0.61 GPa, which is a bulk modulus of 30.7 GPa. Each 1% of volume changes a by 0.08%, b by 0.46% and c by 0.46%.", "The r²SCAN+rVV10 gap changes by −15 meV when squeezed and by +14 meV when stretched, so dE/d ln V is 0.71 eV and dE/dP is −23.1 meV per GPa.", "The gap stays direct, so the least direct gap has nearly the same slope.", "A slope of under 1 eV in the volume is within the method's error, so even its sign is unsure.", "The remaining notes are on the crystal's structure and ground state.", "At its size, the gap in r²SCAN+rVV10 is typically 20 to 40% too narrow, by our tests, and can be under half the real one."]}, "run_times": {"this_property": ["r²SCAN+rVV10 relaxation in a fixed cell, 8 runs (18 atoms, 80 k-points): from 44 s (3 steps) to 91 s (6 steps) on 16 vCPUs (Intel Xeon), summing to 9.1 min.", "r²SCAN+rVV10 single point with band energies, 3 runs (18 atoms, bands at 21 k-points): from 13 s (80 k-points) to 30 s (40 k-points) on 16 vCPUs, summing to 61 s.", "Together these used 2.7 vCPU-hours."]}}